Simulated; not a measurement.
{"formula": "Pa2SeCl8", "space_group": "C2/m", "property": "orbital make-up of the electronic states", "method": {"name": "r²SCAN+rVV10, with Löwdin's projections of the states", "program": "our DFT code", "known_error": "In our tests on 61 crystals, our DFT code and VASP agreed within 0.05 eV on a centre and 1 point on a share nine times in ten, but another choice of orbitals often changes a share by 10 to 60% of itself, and typically moves a centre by 0.1 eV, or by 0.3 for an early metal's d and 0.7 for a metal's p."}, "notes": ["Our DFT code projects the states on free atoms' orbitals, made orthogonal by Löwdin's method, and our own script averages over energy, so counts and shares are approximate.", "A shell's centre is the mean energy of the middle 80% of its filled states, over all its element's atoms, and its marks are the means around their 10% and 90% points. Its count includes its share of the bonds, so a formally empty shell has one too.", "Energies are from the valence-band top, and states are counted down to −12 eV, or −17 for Pa 6d, Se 4p and Cl 3p. A shell may have gaps between its marks, so its centre is a mean and needn't be a level. Weight in a distant band can pull a mark far out, and the centre too.", "In reality the 5f states of Pa are much changed by spin–orbit coupling and by correlation, which are left out, so their figures are only a rough guide.", "The shares of the highest filled and the lowest empty state are means over any states that are degenerate with them. Those within 0.3 eV can differ, since a flatter band nearby can outweigh that state.", "The rest of the states lies in shells that aren't named, such as most elements' outer s, or in no orbital, as between the atoms. Most metals' empty p shells aren't projected on, so their neighbours' counts and shares take in part of that weight.", "The d shell of Pa is wide enough to take in part of the neighbours' states, so its weight in the filled states can be too high.", "These states are calculated without spin–orbit coupling, which would split Se 4p.", "The remaining notes are on the crystal's structure and ground state.", "Few compounds of Pa have been made, so a missing competing phase is likelier than usual.", "Where empty 5f levels set the gap, that in r²SCAN+rVV10 can be far narrower than a hybrid functional's, and we haven't tested it against measurement.", "With spin–orbit coupling a gap in r²SCAN+rVV10 is usually too narrow, so it needn't be nearer the real one than the gap without."], "caution": "The crystal's structure or ground state is in some doubt; see the notes after the results.", "structure": {"cell": {"a": 7.519, "b": 11.302, "c": 8.804, "beta": 96.13}, "sites": [["Pa", "4i", 0.1298, 0, 0.7264], ["Se", "2a", 0, 0, 0], ["Cl", "4i", 0.204, 0, 0.4298], ["Cl", "4i", 0.4557, 0, 0.8088], ["Cl", "8j", 0.1242, 0.2202, 0.7089]], "relaxed_in": "r²SCAN+rVV10", "starting_structure": "a calculated one from the Alexandria database"}, "values": {"filled_shells": {"Pa 6d": {"electrons_per_atom": 2.5, "centre_eV": null, "lower_mark_eV": null, "upper_mark_eV": -1.5}, "Pa 5f": {"electrons_per_atom": 1.6, "centre_eV": -1.76, "lower_mark_eV": -2.8, "upper_mark_eV": -0.5}, "Se 4p": {"electrons_per_atom": 4.3, "centre_eV": -0.62, "lower_mark_eV": -2.0, "upper_mark_eV": -0.1}, "Cl 3p": {"electrons_per_atom": 5.2, "centre_eV": -2.35, "lower_mark_eV": -3.7, "upper_mark_eV": -1.4}}, "shares_within_0.3_eV_of_the_valence_band_top_percent": {"Se 4p": 66, "Cl 3p": 18, "Pa 5f": 11, "Pa 6d": 4, "the rest": 1}, "shares_within_0.3_eV_of_the_conduction_band_bottom_percent": {"Pa 5f": 95, "Cl 3p": 3, "Pa 6d": 1, "the rest": 1}, "shares_of_the_highest_filled_state_percent": {"Se 4p": 64, "Cl 3p": 23, "Pa 5f": 9, "Pa 6d": 3, "the rest": 1}, "shares_of_the_lowest_empty_state_percent": {"Pa 5f": 93, "Cl 3p": 3, "Pa 6d": 2, "the rest": 3}}, "ground_state": {"method": "r²SCAN+rVV10", "program": "our DFT code", "energy_above_hull_meV_per_atom": 88, "magnetic_order": "none"}, "notes_on_the_results": {"notes": ["Part of Pa 6d lies far down, among the s bands, which pull its lower mark down to −14.7 eV, and can pull its centre too, which comes out at −4.77 eV, so neither is given as a value.", "The remaining notes are on the crystal's structure and ground state.", "The crystal's relaxation moved far from the starting structure."]}, "run_times": {"this_property": ["Our DFT code, r²SCAN+rVV10 single point with density of states (11 atoms, 48 k-points, 567-point k-mesh for the density of states): 36 s on 16 vCPUs (Intel Xeon)."]}}